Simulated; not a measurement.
{"formula": "YAu6Ga2", "space_group": "C2/m", "property": "electric field gradients and quadrupole couplings", "method": {"name": "r²SCAN", "program": "dft", "known_error": "These runs use's own PAW data, which differ from the ground state's."}, "notes": ["The gradients are for atoms at rest. Vzz is the tensor's principal value of largest size. A coupling is the size of eQVzz/h, for the isotope's tabulated quadrupole moment Q (Stone, IAEA, INDC(NDS)-0833, 2021). A site's number counts its element's sites in the structure's order.", "Spin–orbit coupling is left out, which can move the gradients at and beside Au. In our tests it moved some heavy elements' by next to nothing, and Bi's in Bi₂Se₃ by over half."], "caution": "Some of these results are doubtful; see the notes after them.", "values": {"sites": {"Y": {"Vzz_1e21_V_per_m2": -4.82, "asymmetry": 0.74}, "Au1": {"Vzz_1e21_V_per_m2": 12.8, "asymmetry": 0.95, "Vzz_axis": "along b (towards a neighbouring Au)", "isotope": "197Au", "quadrupole_coupling_size_MHz": 170, "highest_NQR_line_MHz": 96.8}, "Au2": {"Vzz_1e21_V_per_m2": 21.3, "asymmetry": 0.48, "Vzz_axis": "at 53° to its shortest bond (to Ga)", "isotope": "197Au", "quadrupole_coupling_size_MHz": 281, "highest_NQR_line_MHz": 146}, "Ga": {"Vzz_1e21_V_per_m2": 3.98, "asymmetry": 0.32, "isotope": "69Ga", "quadrupole_coupling_size_MHz": 16.5, "highest_NQR_line_MHz": 8.37}}}, "structure": {"cell": {"a": 10.017, "b": 6.341, "c": 5.469, "beta": 96.22}, "sites": [["Y", "2a", 0, 0, 0], ["Au", "4h", 0, 0.2294, 0.5], ["Au", "8j", 0.2296, 0.2693, 0.2484], ["Ga", "4i", 0.4077, 0, 0.1388]], "relaxed_in": "r²SCAN", "starting_structure": "a calculated one from the Alexandria database"}, "ground_state": {"method": "r²SCAN", "program": "dft", "energy_above_hull_meV_per_atom": 84, "magnetic_order": "none"}, "notes_on_the_results": {"notes": ["By Löwdin's projections in the DFT code, Au1's d orbitals hold 9.67 electrons, and dxy + dx²−y² − (dxz + dyz)/2 − dz² is −0.02, with z along the axis of Vzz; Au2's d orbitals hold 9.67 electrons, and dxy + dx²−y² − (dxz + dyz)/2 − dz² is −0.03, with z along the axis of Vzz. These counts move charge from anions to cations, so they compare only between sites with like neighbours, and to about 0.03 electron. A positive imbalance makes Vzz more positive, but uneven p orbitals, which aren't counted, often outweigh it.", "The gradient at Au1 and Au2 is less sure than the known error says. Those of linear gold(I) were 11 to 38% too small, and those of square-planar gold(III) up to 1.9 mm/s off, most of all where the measured one is near zero.", "At Y and Ga, a coarser mesh of k-points may change the gradient by up to a quarter, or by 0.04 × 10²¹ V/m² where it is small.", "Where the asymmetry is near 1, Vzz's sign and axis say little."]}, "run_times": {"this_property": ["r²SCAN single point with electric field gradients (9 atoms, 2,376 k-points): 61 s on 16 vCPUs (Intel Xeon).", "r²SCAN single point with electric field gradients on a coarser k-mesh as a check (9 atoms, 1,152 k-points): 79 s on 4 vCPUs (Intel Xeon).", "r²SCAN single point (9 atoms, 576 k-points): 19 s on 16 vCPUs (AMD EPYC).", "Together these used 27 vCPU-minutes."]}}